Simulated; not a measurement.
{"formula": "Rb2PdPt2S4", "space_group": "Fmmm", "property": "spin–orbit splittings at the band edges", "method": {"name": "r²SCAN with spin–orbit coupling", "program": "dft", "known_error": "In our tests on 11 semiconductors with no atom heavier than tellurium, r²SCAN's split-off energies were typically 5% under the measured ones (in Carrier and Wei, arXiv:cond-mat/0403409), while its gaps are usually too narrow, and its spin splittings have had only one test against measurement (Sakano et al., arXiv:1205.3005)."}, "notes": ["The bands, and so the gap, were made self-consistent with spin–orbit coupling, with no atom moved.", "The crystal has an inversion, which with time reversal keeps every level twofold, so no band's spins are split.", "Coordinates of k are in the reciprocal axes of the conventional cell."], "caution": "The crystal's structure or ground state is in some doubt; see the notes after the results.", "values": {"r²SCAN_gap_without_the_coupling_eV": 1.01, "r²SCAN_gap_with_the_coupling_eV": 0.96, "valence_top_at": "zone-boundary point k = (0, 1, 1)", "conduction_bottom_at": "zone-boundary point k = (0, 1, 1)", "valence_spin_splitting_meV": 0, "valence_spin_splitting_coefficient_α_eV_Å": 0, "conduction_spin_splitting_meV": 0, "conduction_spin_splitting_coefficient_α_eV_Å": 0}, "structure": {"cell": {"a": 6.429, "b": 10.533, "c": 12.975}, "sites": [["Rb", "8i", 0, 0, 0.3444], ["Pd", "4a", 0, 0, 0], ["Pt", "8e", 0.25, 0.25, 0], ["S", "16m", 0, 0.1723, 0.1163]], "relaxed_in": "r²SCAN+rVV10", "starting_structure": "a calculated one from the Open Quantum Materials Database"}, "ground_state": {"method": "r²SCAN+rVV10", "program": "dft", "energy_above_hull_meV_per_atom": 5, "magnetic_order": "none"}, "notes_on_the_results": {"notes": ["Without the coupling, neither edge is a threefold level that lies clear of the other bands, so no split-off energy is given.", "The remaining notes are on the crystal's structure and ground state.", "At its size, the gap in r²SCAN+rVV10 is typically 20 to 40% too narrow, by our tests, and can be under half the real one."]}, "run_times": {"this_property": ["r²SCAN single point, 2 runs (9 atoms): 9 s (45 k-points) and 20 s (192 k-points) on 4 vCPUs (Intel Xeon).", "r²SCAN single point with band energies, 2 runs (9 atoms, 45 k-points): 12 s (bands at 4 k-points) and 22 s (bands at 59 k-points) on 4 vCPUs (Intel Xeon).", "r²SCAN+SOC single point with band energies (9 atoms, 45 k-points, with a search for the band edges over many further k-points): 8 s on 16 vCPUs (AMD EPYC).", "Together these used 6.3 vCPU-minutes."]}}